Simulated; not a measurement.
{"property": "how strain changes a hop's barrier", "host": "zinc-blende ZnSe", "formula": "ZnSe", "defect": "an interstitial Be", "symbol": "Be_i", "method": "Plane-wave PAW DFT, in a supercell of 256 sites with one k-point away from Γ, Gaussian smearing of 0.01 eV and no symmetry, at 0 K and without vibrations, dispersion or spin–orbit coupling. The starts are the lowest form and the highest saddle of the lowest path for long-range travel that a search with elastic bands had found in r²SCAN, without strain and with an older build. r²SCAN relaxed the atoms to 0.005 eV/Å without strain, and to 0.01 at each strain of the series. The saddle, to twice those forces, came from a minimum-mode search that tested its curvature and order once but not its ends, and was mostly followed by relaxations across that mode and our own Newton steps along it. HSE06 and PBEsol each moved the atoms again, without strain. Each method has its own lattice and elastic constants, and its cutoff's middle is 450 eV in r²SCAN, 390 eV in HSE06 and 390 eV in PBEsol. Each relaxed cell was searched for lower electronic states. A strained one starts from the unstrained structure and magnetic order, so another form may come lower under strain. Dipoles come from the stress less the perfect supercell's, averaged over the defect's own symmetry. Charged formation energies have Kumagai and Oba's correction, with r²SCAN's static permittivity and its slope in the strain. Their dipoles take the band edge's own slope, in place of the program's estimated offset. A barrier is a plain difference of energies.", "known_error": "This kind missed its check against measurements. The main methods missed five measured migration volumes, all small, by 93% of their mean size on average. Only one was in a host with a gap, germanium, where r²SCAN has the right sign but over twice the size. No saddle's anisotropy was checked. A migration volume can depend on the supercell's size, mostly in oxides and Ge. In r²SCAN a larger supercell changed 13 of 77 migration volumes by over 10% and 0.5 Å³, with a median of 19% among those. Ten of them were among the 32 in oxides, and two among the five in Ge.", "definitions": "Strain and stress are positive in tension. The conventional cell's a lies along x and its b in the plane of x and y, and tensors are listed as xx, yy, zz, yz, xz and xy. The elastic dipole is minus the formation energy's slope in the strain, with the atoms' chemical potentials fixed. The relaxation volume is that energy's slope in the pressure, where 1 Å³ is 6.24 meV/GPa. It's the crystal's change of volume at a fixed number of sites. An atom's listed neighbours are only its nearest, and may leave out bonds that are over about a tenth longer. A charged defect's values depend on where its electrons go, and have the Fermi level tied to the valence band's top unless they name the conduction band. Where a strain splits either edge, dipoles and slopes take its mean. The barrier is the saddle's energy over the lowest form's, which needn't lie beside it, and leaves out the defect's formation. The migration dipole is the saddle's less the mean over the lowest form's orientations, and a positive migration volume means that pressure raises the barrier. Under biaxial strain the crystal is a film on the named plane with a free face, and under uniaxial stress a bar along the named direction with free sides, both by linear elasticity. Slopes are for the printed orientation under each equivalent plane or direction. The series takes at each sign the one that lowers the energy most, as if the defect could turn, and does so for the form and the saddle separately, so it gives the easiest copy of this hop, which needn't be enough for long-range travel. The barrier's slopes hold only while a strain splits the lowest form's orientations by less than kT.", "notes": ["Another form lay within 0.15 eV of the lowest, and could fall below it under strain.", "This charge needn't be the stable one at a given Fermi level."], "host_crystal": {"space_group": "F-43m", "a_b_c_Å": {"r²SCAN": [5.667, 5.667, 5.667], "HSE06": [5.701, 5.701, 5.701], "PBEsol": [5.634, 5.634, 5.634]}, "volume_per_atom_Å3": {"r²SCAN": 22.74, "HSE06": 23.16, "PBEsol": 22.35}, "bulk_modulus_GPa": {"r²SCAN": 65, "HSE06": 62, "PBEsol": 65}, "elastic_constants_in_r²SCAN_GPa": {"C11": 90, "C12": 53, "C44": 41}, "band_gap_eV": {"r²SCAN": 1.88, "HSE06": 2.34, "PBEsol": 1.24}, "gap_under_pressure_meV_per_GPa": {"r²SCAN": 65.6, "HSE06": 72.1, "PBEsol": 60.9}}, "lowest_form": {"charge": 2, "net_spin_μB": 0, "structure_in_r²SCAN": {"point_group_within_0.04_Å": "-43m", "in_words": "One Be lies between the sites, with 4 Se at 2.32 Å.", "nearest_atoms_Å": ["Be 0.00 0.00 0.00", "Se -1.34 -1.34 -1.34", "Se 1.34 1.34 -1.34", "Se 1.34 -1.34 1.34", "Se -1.34 1.34 1.34"]}, "Bader_charges_and_volumes_in_r²SCAN": "Be +1.65 e and 2.5 Å³; the perfect host's Se -0.84 e and 30.9 Å³; the perfect host's Zn +0.84 e and 14.6 Å³", "elastic_dipole_eV": {"r²SCAN": [8.1, 8.1, 8.1, 0.0, 0.0, 0.0], "HSE06": [8.0, 8.0, 8.0, 0.0, 0.0, 0.0], "PBEsol": [7.7, 7.7, 7.7, 0.0, 0.0, 0.0]}, "relaxation_volume_Å3": {"r²SCAN": 19.9, "HSE06": 20.6, "PBEsol": 19.0}, "relaxation_volume_with_the_Fermi_level_at_the_conduction_band_Å3": {"r²SCAN": 40.9, "HSE06": 43.8, "PBEsol": 38.5}}, "saddle": {"charge": 2, "net_spin_μB": 0, "structure_in_r²SCAN": {"point_group_within_0.04_Å": "m", "in_words": "One Be lies between the sites, with 2 Se at 2.20 Å, 1 Zn at 2.29 Å and 1 Se at 2.62 Å. The host's other largest moves are Zn by 0.57 Å and Se by 0.37 Å.", "nearest_atoms_Å": ["Be 0.00 0.00 0.00", "Se 2.13 -0.11 -0.53", "Se -0.53 -0.11 2.13", "Zn 1.08 1.70 1.09", "Se -0.56 2.50 -0.56", "Se 2.45 2.90 2.45"]}, "Bader_charges_and_volumes_in_r²SCAN": "Be +1.62 e and 3.2 Å³", "elastic_dipole_eV": {"r²SCAN": [7.3, 5.9, 7.3, 1.4, 1.8, 1.4], "HSE06": [6.9, 5.5, 6.9, 1.4, 1.8, 1.4], "PBEsol": [6.4, 4.9, 6.4, 1.1, 1.5, 1.1]}, "relaxation_volume_Å3": {"r²SCAN": 16.8, "HSE06": 16.6, "PBEsol": 14.6}, "relaxation_volume_with_the_Fermi_level_at_the_conduction_band_Å3": {"r²SCAN": 37.8, "HSE06": 39.7, "PBEsol": 34.1}}, "hop": {"largest_moves_between_its_ends": "Be by (0.0, 2.9, -2.8) Å", "barrier_eV": {"r²SCAN": 1.06, "HSE06": 1.14, "PBEsol": 0.91}, "migration_dipole_eV": {"r²SCAN": [-0.8, -2.2, -0.8, 1.4, 1.8, 1.4], "HSE06": [-1.1, -2.6, -1.1, 1.4, 1.8, 1.4], "PBEsol": [-1.3, -2.8, -1.3, 1.1, 1.5, 1.1]}, "migration_volume_Å3": {"r²SCAN": -3.1, "HSE06": -4.1, "PBEsol": -4.4}, "slopes_of_the_barrier": {"meV_per_%_of_biaxial_strain": {"(0 0 1), (1 0 0)": {"r²SCAN": 20, "HSE06": 24, "PBEsol": 26}, "(0 1 0)": {"r²SCAN": -9, "HSE06": -8, "PBEsol": -8}}, "meV_per_%_of_strain_under_uniaxial_stress": {"[1 1 0], [0 1 1]": {"r²SCAN": -4, "HSE06": -2, "PBEsol": 2}, "[1 -1 0], [0 1 -1]": {"r²SCAN": 24, "HSE06": 26, "PBEsol": 24}, "[1 0 -1]": {"r²SCAN": 13, "HSE06": 14, "PBEsol": 11}, "[1 0 1]": {"r²SCAN": -23, "HSE06": -21, "PBEsol": -19}}}, "classical_rates_with_an_assumed_prefactor_of_1e13_per_s": {"at_400_°C": {"log10_of_hops_per_s": {"r²SCAN": 5.0, "HSE06": 4.4, "PBEsol": 6.2}, "factor_at_1_GPa_of_pressure": {"r²SCAN": 1.4, "HSE06": 1.6, "PBEsol": 1.6}, "range_of_the_methods_in_decades": 1.7}}}, "agreement_of_the_methods": "Each of the defect's volumes and slopes has 3 methods. Of the 10 that aren't close to zero, they agree on every sign, and their range is a median 15% of the largest size.", "series_in_r²SCAN": {"hydrostatic_pressure": {"volume_change_%": [-1.5, 0.0, 1.5], "pressure_GPa": [1.01, 0.0, -0.94], "lowest_form": {"mean_distance_from_Be_to_its_4_nearest_Se_Å": [2.318, 2.323, 2.326]}, "saddle": {"mean_distance_from_Be_to_its_2_nearest_Se_Å": [2.21, 2.2, 2.19]}, "barrier_eV": [1.044, 1.063, 1.082]}, "biaxial_strain_on_(0 0 1)_unless_another_is_named": {"strain_%": [-2.0, -1.0, 0.0, 1.0, 2.0], "stress_GPa": [-1.73, -0.84, 0.0, 0.78, 1.52], "volume_change_per_unit_strain": 0.83, "lowest_form": {"mean_distance_from_Be_to_its_4_nearest_Se_Å": [2.318, 2.32, 2.323, 2.325, 2.327]}, "saddle": {"plane": ["(0 0 1)", "(0 0 1)", null, "(0 1 0)", "(0 1 0)"], "mean_distance_from_Be_to_its_2_nearest_Se_Å": [2.234, 2.216, 2.2, 2.219, 2.242]}, "barrier_eV": [1.008, 1.039, 1.063, 1.05, 1.029]}, "uniaxial_stress_along_[1 1 0]_unless_another_is_named": {"strain_%": [-1.0, 0.0, 1.0], "stress_GPa": [-0.83, 0.0, 0.8], "volume_change_per_unit_strain": 0.42, "lowest_form": {"mean_distance_from_Be_to_its_4_nearest_Se_Å": [2.322, 2.323, 2.324]}, "saddle": {"direction": ["[1 -1 0]", null, "[1 0 1]"], "mean_distance_from_Be_to_its_2_nearest_Se_Å": [2.204, 2.2, 2.204]}, "barrier_eV": [1.039, 1.063, 1.039]}}, "run_times": ["r²SCAN relaxation and search for lower states of the perfect supercell, in the DFT code (256 atoms): 343 s on 32 vCPUs (Intel Xeon).", "r²SCAN relaxation and search for lower states, in the DFT code (257 atoms): 711 s on 32 vCPUs (AMD EPYC 9755).", "r²SCAN relaxations and searches for lower states under strain of the perfect supercell, in the DFT code, 6 runs (256 atoms): 743 to 1,732 s each on 32 vCPUs (AMD EPYC 9755, Intel Xeon 6975P-C).", "r²SCAN relaxations and searches for lower states under strain, in the DFT code (257 atoms): 5,782 s on 32 vCPUs (Intel Xeon Platinum 8488C).", "r²SCAN saddle search and search for lower states, in the DFT code (257 atoms): 2,423 s on 32 vCPUs (Intel Xeon 6975P-C).", "r²SCAN saddle searches and searches for lower states under strain, in the DFT code (257 atoms): 5,384 s on 32 vCPUs (Intel Xeon 6975P-C).", "HSE06 relaxation and search for lower states of the perfect supercell, in the DFT code (256 atoms): 89 s on one H100.", "HSE06 relaxation and search for lower states, in the DFT code (257 atoms): 102 s on one H100.", "HSE06 saddle search and search for lower states, in the DFT code (257 atoms): 114 s on one H100.", "PBEsol relaxation and search for lower states of the perfect supercell, in the DFT code (256 atoms): 365 s on 32 vCPUs (AMD EPYC 9755).", "PBEsol relaxation and search for lower states, in the DFT code (257 atoms): 275 s on 32 vCPUs (Intel Xeon 6975P-C).", "PBEsol saddle search and search for lower states, in the DFT code (257 atoms): 331 s on 32 vCPUs (Intel Xeon 6975P-C)."]}